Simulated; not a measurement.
{"material": "amorphous SiO₂/largely crystalline HfO₂ with an oxide layer of 75% Zr and 25% Ge", "family": "dipole layers between amorphous silica and largely crystalline hafnia", "design": {"dopant": "Zr", "codopant": "Ge", "share": 25}, "added_cations_1e14_per_cm2": {"Ge": 1.81, "Zr": 5.44}, "method": "Learned potentials made this structure. NEP89 quenched the two films, and PET-MAD relaxed them, and then, with every mass set to 25 u, melted the middle of the stack at 5000 K, held it at 3200 K for 4.5 ps, cooled it to 1400 K in 9 ps and then to 100 K, and relaxed it. r²SCAN at 500 eV (PAW, Γ point, dipole correction) then relaxed it for up to 12 steps, towards 0.12 eV/Å. Atoms tagged 0 stayed where the potentials put them, and those tagged 2 moved as one body. The undoped stacks' and crystalline oxides' values were calculated beforehand in the DFT code, with the same PAW files. A threshold shift is the vacuum step of a blank, which is the same stack with a layer of HfO₂, less this stack's.", "check_against_measurements": "This method missed its check: for six elements, differences between mean shifts were 0.32 V off, where 0.25 was allowed and predicting no change gives 0.44. That supports a large change's direction, and not its size. The other quantities are unchecked. No measured shift was compared for Ge. No measured shift was compared for Zr.", "limits": "There is no silicon channel, gate metal or fixed charge, and the layer was put at the interface by hand. The potentials have no explicit long-range electrostatics. PET-MAD's energies favour large dipoles more than r²SCAN's do, so it probably exaggerates differences between layers. The slab's free faces can set its gap. The melt's height is fixed by an assumed volume for each oxide, which the added thickness mostly repeats.", "note": "This is one small glass. Its step scatters from glass to glass by 0.6 to 1.2 V, depending on the layer, so only the mean of many is a prediction. A state's shares are as the DFT code divides it among the atoms, and another division would give other shares.", "zero_of_the_shifts": "The blank only adds HfO₂ to HfO₂, which should shift nothing, yet its vacuum step lies 0.26 ± 0.05 V from that of the stack with no layer, for an unknown cause. So the zero of these shifts is unsure by about that much, and those from the blank were mostly more negative than the measured ones. This layer's mean shift is negative from the blank and positive from the stack with no layer, so the calculation doesn't show which way it moves a threshold.", "threshold_shift_of_all_cells_V": {"mean": -0.097, "standard_error": 0.07, "cells": 127, "mean_from_the_stack_with_no_layer": 0.168}, "r2SCAN": {"vacuum_step_hafnia_less_silica_eV": -1.425, "slab_gap_eV": 4.203, "highest_filled_state_shares": {"O": 0.93, "Si": 0.0, "Hf": 0.02, "Zr": 0.04, "Ge": 0.0}, "lowest_empty_state_shares": {"O": 0.4, "Si": 0.0, "Hf": 0.6, "Zr": 0.0, "Ge": 0.0}, "threshold_shift_V": 0.01, "largest_force_left_eV_per_angstrom": 0.049, "dopants": {"Ge": {"effective_coordination_number": 3.98, "oxygen_bond_angstrom": 1.751, "share_of_its_oxygens_on_Si": 0.62, "share_of_its_oxygens_on_Hf": 0.25}, "Zr": {"effective_coordination_number": 4.88, "oxygen_bond_angstrom": 2.057, "share_of_its_oxygens_on_Si": 0.22, "share_of_its_oxygens_on_Hf": 0.57}}, "Si_O_Si_bridges": 43, "oxygens_on_one_Si": 10, "O_O_bonds": 0}, "structure_from_the_learned_potentials": {"cell_angstrom": [10.5, 10.5, 29.0], "elements": "O O O O O Si Si O Si Si Si O Si Si O O O Si O Si Si O O Si Si Si O O O O O Si O O O O O O O O Si O O O Si O O O O O O O O Si O O O Si Si O Si Si Si O Si O Si O O O O O Hf O O O Hf O Hf O O O O O O O Hf O O O Hf Hf O O O O Hf O O O O O O Hf Hf O Hf O Hf O O Hf O O Hf Hf O O Hf O Hf O Hf O Hf O Hf O O Hf O Hf O O Hf O O O O O O O Hf Hf O O Zr Zr O Zr O O O O O Ge O Zr O O Ge Zr O O O O O Zr", "tags": "101011000000111100101101001100010011001110100001010111001011010010110110211222221212112212212221212111111112222111222112211211122212121221211211111111111111111111111111", "positions_angstrom": [[9.975, 7.5, 10.668], [6.463, 9.793, 5.156], [8.507, 5.864, 12.143], [7.145, 3.904, 5.536], [5.891, 5.369, 12.342], [9.239, 0.828, 8.868], [5.062, 9.721, 5.994], [4.737, 3.018, 6.08], [2.286, 0.317, 6.073], [1.471, 7.931, 7.342], [6.609, 5.971, 8.429], [3.157, 4.156, 7.81], [2.294, 5.801, 11.6], [9.826, 5.958, 11.192], [1.216, 8.202, 8.915], [2.65, 7.312, 12.025], [5.326, 6.929, 8.054], [5.747, 4.28, 6.271], [9.354, 1.246, 13.685], [3.699, 2.698, 7.269], [0.245, 8.808, 10.054], [4.923, 3.128, 10.975], [3.79, 0.089, 5.437], [4.813, 4.107, 12.287], [8.681, 3.822, 6.104], [6.807, 9.943, 8.423], [9.664, 9.929, 9.578], [4.685, 8.885, 11.55], [4.597, 8.189, 5.884], [6.177, 4.528, 7.822], [0.676, 4.201, 8.448], [3.916, 2.214, 10.035], [8.748, 3.639, 7.724], [8.982, 10.395, 5.216], [0.717, 5.537, 11.925], [6.813, 6.018, 10.023], [1.889, 9.407, 6.785], [8.011, 6.479, 7.708], [9.709, 2.197, 9.64], [7.616, 0.839, 8.754], [2.157, 4.301, 9.06], [4.516, 2.015, 8.488], [0.141, 3.514, 14.073], [9.978, 0.842, 7.433], [9.97, 1.032, 5.817], [5.452, 10.163, 7.533], [8.366, 7.775, 5.394], [2.487, 2.996, 9.965], [2.732, 6.909, 7.09], [7.34, 0.87, 15.344], [0.962, 0.732, 5.209], [2.864, 9.805, 13.113], [3.516, 0.833, 10.792], [3.641, 8.421, 12.679], [9.45, 2.54, 5.457], [2.49, 1.681, 6.947], [6.961, 7.866, 11.999], [7.912, 9.303, 5.735], [6.266, 9.251, 11.463], [6.554, 9.264, 9.848], [9.066, 6.73, 6.448], [7.025, 6.302, 11.611], [4.341, 6.862, 6.745], [4.889, 5.607, 5.84], [0.378, 1.963, 13.722], [9.337, 5.275, 5.766], [9.74, 3.701, 8.995], [5.249, 3.289, 13.63], [0.046, 7.358, 6.778], [2.436, 5.605, 9.978], [9.413, 4.848, 10.074], [7.828, 9.237, 7.368], [9.561, 9.339, 22.304], [3.715, 0.173, 18.144], [1.032, 1.078, 14.927], [0.173, 0.59, 22.025], [6.892, 7.589, 23.395], [5.741, 2.339, 23.835], [4.301, 2.337, 22.315], [2.933, 9.331, 23.777], [1.499, 5.803, 19.933], [0.488, 5.84, 23.84], [6.038, 3.742, 16.959], [5.741, 5.843, 23.835], [3.744, 1.859, 16.372], [9.213, 2.293, 20.115], [6.893, 4.09, 23.4], [2.931, 5.834, 23.788], [4.05, 9.291, 20.213], [0.174, 4.088, 22.028], [9.558, 2.34, 22.307], [2.566, 7.578, 19.736], [2.896, 0.588, 21.83], [5.421, 4.087, 22.019], [2.932, 2.33, 23.793], [9.8, 2.388, 16.466], [9.559, 5.84, 22.303], [4.009, 2.203, 19.965], [0.489, 2.337, 23.844], [6.699, 2.503, 19.488], [6.743, 9.347, 19.919], [5.81, 8.785, 16.223], [9.092, 0.451, 18.078], [4.934, 2.2, 17.979], [0.034, 5.819, 18.348], [4.835, 6.182, 16.125], [7.894, 7.586, 19.731], [5.422, 7.586, 22.009], [4.304, 5.836, 22.314], [2.898, 7.575, 21.829], [8.18, 2.343, 23.772], [0.047, 9.298, 18.449], [1.425, 2.353, 20.055], [4.016, 5.88, 20.162], [1.641, 7.585, 23.414], [1.639, 4.084, 23.42], [8.149, 4.089, 21.816], [1.107, 7.568, 18.25], [5.044, 5.832, 18.362], [8.148, 0.594, 21.815], [6.89, 0.59, 23.398], [9.252, 5.936, 20.109], [2.579, 0.632, 19.778], [8.18, 9.34, 23.765], [2.553, 4.059, 19.734], [7.616, 5.86, 15.55], [7.721, 0.655, 19.584], [2.896, 4.077, 21.836], [0.49, 9.337, 23.842], [4.306, 9.336, 22.306], [9.26, 9.245, 20.133], [1.641, 0.585, 23.416], [3.098, 9.006, 15.956], [0.177, 7.59, 22.02], [7.881, 4.063, 19.747], [5.741, 9.339, 23.828], [8.181, 5.843, 23.767], [6.654, 5.61, 19.614], [8.151, 7.587, 21.813], [9.04, 7.699, 18.007], [3.939, 7.569, 18.221], [5.419, 0.589, 22.013], [10.448, 2.418, 18.467], [5.254, 9.276, 18.5], [1.268, 0.83, 18.105], [3.318, 4.767, 12.345], [7.659, 7.709, 16.358], [9.429, 4.172, 15.563], [6.234, 0.539, 18.113], [9.441, 0.361, 15.771], [1.122, 4.044, 18.193], [0.406, 9.698, 16.506], [6.505, 7.528, 18.183], [10.322, 5.708, 16.343], [8.608, 9.034, 15.397], [4.404, 7.894, 15.662], [1.157, 9.618, 11.1], [6.082, 4.546, 15.216], [3.945, 4.124, 18.27], [7.71, 3.509, 14.478], [2.19, 0.3, 11.825], [7.271, 1.591, 13.678], [1.488, 9.391, 19.91], [6.694, 0.075, 12.301], [1.262, 1.672, 12.383], [9.044, 4.17, 18.146], [4.402, 7.716, 13.916], [2.42, 0.344, 16.345]]}, "structure_after_r2SCAN": {"cell_angstrom": [10.5, 10.5, 29.0], "elements": "O O O O O Si Si O Si Si Si O Si Si O O O Si O Si Si O O Si Si Si O O O O O Si O O O O O O O O Si O O O Si O O O O O O O O Si O O O Si Si O Si Si Si O Si O Si O O O O O Hf O O O Hf O Hf O O O O O O O Hf O O O Hf Hf O O O O Hf O O O O O O Hf Hf O Hf O Hf O O Hf O O Hf Hf O O Hf O Hf O Hf O Hf O Hf O O Hf O Hf O O Hf O O O O O O O Hf Hf O O Zr Zr O Zr O O O O O Ge O Zr O O Ge Zr O O O O O Zr", "tags": "101011000000111100101101001100010011001110100001010111001011010010110110211222221212112212212221212111111112222111222112211211122212121221211211111111111111111111111111", "positions_angstrom": [[9.961, 7.445, 10.676], [6.463, 9.793, 5.156], [8.472, 5.774, 12.144], [7.145, 3.904, 5.536], [5.894, 5.133, 12.325], [9.269, 0.8, 8.887], [5.062, 9.721, 5.994], [4.737, 3.018, 6.08], [2.286, 0.317, 6.073], [1.471, 7.931, 7.342], [6.609, 5.971, 8.429], [3.157, 4.156, 7.81], [2.203, 5.702, 11.588], [9.776, 5.9, 11.187], [1.216, 8.174, 8.916], [2.496, 7.202, 12.065], [5.326, 6.929, 8.054], [5.747, 4.28, 6.271], [9.463, 0.634, 13.5], [3.699, 2.698, 7.269], [0.258, 8.745, 10.078], [4.865, 3.035, 10.959], [3.79, 0.089, 5.437], [4.702, 3.992, 12.269], [8.681, 3.822, 6.104], [6.807, 9.943, 8.423], [9.724, 9.916, 9.604], [4.568, 8.598, 11.338], [4.597, 8.189, 5.884], [6.177, 4.528, 7.822], [0.676, 4.201, 8.448], [3.882, 2.134, 10.014], [8.748, 3.639, 7.724], [8.982, 10.395, 5.216], [0.64, 5.4, 11.908], [6.788, 5.915, 10.015], [1.889, 9.407, 6.785], [8.011, 6.479, 7.708], [9.722, 2.184, 9.64], [7.634, 0.798, 8.828], [2.152, 4.251, 9.057], [4.516, 2.015, 8.488], [0.018, 2.982, 14.096], [9.978, 0.842, 7.433], [9.97, 1.032, 5.817], [5.452, 10.163, 7.533], [8.366, 7.775, 5.394], [2.448, 2.911, 9.928], [2.732, 6.909, 7.09], [7.434, 0.15, 15.164], [0.962, 0.732, 5.209], [3.033, 9.632, 13.103], [3.541, 0.702, 10.704], [3.651, 8.188, 12.603], [9.45, 2.54, 5.457], [2.49, 1.681, 6.947], [6.857, 7.69, 11.958], [7.912, 9.303, 5.735], [6.142, 8.998, 11.314], [6.545, 9.097, 9.747], [9.066, 6.73, 6.448], [6.975, 6.124, 11.609], [4.341, 6.862, 6.745], [4.889, 5.607, 5.84], [0.406, 1.481, 13.708], [9.337, 5.275, 5.766], [9.741, 3.685, 8.986], [4.898, 3.152, 13.626], [0.046, 7.358, 6.778], [2.4, 5.555, 9.973], [9.361, 4.831, 10.038], [7.828, 9.237, 7.368], [9.452, 8.57, 22.118], [3.642, -0.594, 17.962], [1.033, 0.503, 14.854], [0.065, -0.18, 21.839], [6.784, 6.82, 23.209], [5.633, 1.57, 23.648], [4.193, 1.568, 22.129], [2.824, 8.562, 23.591], [1.421, 5.055, 19.781], [0.38, 5.071, 23.654], [5.973, 3.204, 16.961], [5.633, 5.074, 23.648], [3.812, 1.134, 16.199], [9.122, 1.55, 19.917], [6.785, 3.321, 23.214], [2.823, 5.065, 23.602], [3.958, 8.526, 20.028], [0.066, 3.319, 21.842], [9.45, 1.571, 22.121], [2.507, 6.832, 19.547], [2.787, -0.181, 21.644], [5.313, 3.318, 21.833], [2.824, 1.561, 23.607], [9.696, 1.651, 16.328], [9.451, 5.071, 22.117], [3.93, 1.457, 19.785], [0.381, 1.568, 23.658], [6.624, 1.763, 19.325], [6.667, 8.591, 19.731], [5.771, 8.145, 16.131], [9.041, -0.326, 17.901], [4.902, 1.517, 17.852], [-0.027, 5.084, 18.218], [4.786, 5.576, 15.862], [7.808, 6.835, 19.558], [5.314, 6.817, 21.823], [4.196, 5.066, 22.128], [2.79, 6.806, 21.643], [8.072, 1.574, 23.586], [-0.021, 8.532, 18.257], [1.337, 1.589, 19.896], [3.936, 5.12, 19.98], [1.533, 6.816, 23.228], [1.531, 3.315, 23.234], [8.041, 3.32, 21.63], [1.052, 6.81, 18.084], [4.986, 5.068, 18.202], [8.04, -0.176, 21.629], [6.781, -0.179, 23.212], [9.162, 5.165, 19.933], [2.499, -0.121, 19.586], [8.072, 8.571, 23.579], [2.451, 3.304, 19.562], [7.6, 5.189, 15.426], [7.656, -0.106, 19.4], [2.788, 3.308, 21.65], [0.382, 8.568, 23.656], [4.198, 8.567, 22.12], [9.177, 8.492, 19.96], [1.533, -0.184, 23.23], [3.03, 8.291, 15.763], [0.069, 6.821, 21.834], [7.8, 3.323, 19.551], [5.633, 8.57, 23.642], [8.073, 5.074, 23.581], [6.564, 4.861, 19.493], [8.043, 6.818, 21.627], [8.976, 6.973, 17.85], [3.881, 6.808, 18.043], [5.311, -0.18, 21.827], [10.383, 1.653, 18.287], [5.185, 8.532, 18.316], [1.234, 0.141, 17.895], [3.24, 4.69, 12.296], [7.626, 7.036, 16.204], [9.267, 3.542, 15.577], [6.163, -0.187, 17.963], [9.476, -0.352, 15.603], [1.022, 3.296, 18.036], [0.41, 8.958, 16.336], [6.437, 6.751, 18.016], [10.271, 5.04, 16.228], [8.61, 8.319, 15.24], [4.396, 7.287, 15.45], [1.191, 9.477, 11.159], [5.976, 3.951, 15.14], [3.814, 3.391, 18.093], [7.551, 2.851, 14.365], [2.316, 0.11, 11.812], [7.446, 0.982, 13.534], [1.402, 8.656, 19.712], [6.522, -0.173, 12.133], [1.402, 1.452, 12.423], [8.946, 3.467, 17.918], [4.528, 7.4, 13.703], [2.441, -0.342, 16.167]]}, "run_times": ["melt and quench of 2 cells with the learned potential PET-MAD, 64 runs (168 atoms): 2,061 to 4,903 s each on 4 vCPUs (AMD EPYC, Intel Xeon).", "r²SCAN relaxation, 128 runs (168 atoms): 101 to 600 s each on 16 vCPUs (AMD EPYC, Intel Xeon).", "HSE06 single point, 4 runs (168 atoms): 434 to 776 s each on 16 vCPUs (AMD EPYC, Intel Xeon)."]}